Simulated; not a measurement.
{"formula": "CaGa4O7", "space_group": "Pmn2_1", "property": "dielectric response", "method": {"name": "r²SCAN perturbation theory, at 0 K", "program": "dft", "known_error": "In our tests against measurements, in r²SCAN, electronic permittivities of main-group and closed-shell compounds were typically 4% too high (65 crystals), and static ones under 20 were 4% off (85, mostly measured at room temperature)."}, "notes": ["The indices and the reflectance, at normal incidence, hold well below the gap and above the vibrations, and the polarisability is by Clausius and Mossotti's relation. A single permittivity is a mean over directions, and the single index and the reflectance follow from the mean electronic permittivity. The principal indices are listed lowest first, and the birefringence is their spread.", "Tensors have x along a and y in the plane of a and b, and a Born tensor is that of the atom at its site's listed position, with a row for each direction of the field. An element's sites are numbered in the structure's order.", "The listed frequencies are harmonic, at Γ and transverse, with each degenerate set given once. Stability away from Γ wasn't calculated.", "The static permittivity is for a cell that keeps its shape, so it leaves out any part from a piezoelectric strain.", "The remaining notes are on the crystal's structure and ground state.", "The gap in r²SCAN is typically 20 to 30% too narrow, by our tests."], "caution": "The crystal's structure or ground state is in some doubt; see the notes after the results.", "structure": {"cell": {"a": 13.138, "b": 5.233, "c": 4.945}, "sites": [["Ca", "2a", 0, 0.057, 0], ["Ga", "4b", 0.1176, 0.6608, 0.462], ["Ga", "4b", 0.2483, 0.1752, 0.4467], ["O", "2a", 0, 0.802, 0.3426], ["O", "4b", 0.124, 0.7597, 0.8193], ["O", "4b", 0.129, 0.3279, 0.3617], ["O", "4b", 0.23, 0.8387, 0.3195]], "relaxed_in": "r²SCAN", "starting_structure": "a calculated one from the Alexandria database"}, "values": {"static_permittivity": 12.6, "electronic_permittivity": 3.09, "ionic_permittivity": 9.47, "refractive_index": 1.76, "principal_refractive_indices": [1.752, 1.759, 1.766], "birefringence": 0.015, "reflectance_below_the_gap": 0.076, "electronic_polarisability_Å3_per_formula_unit": 16.7, "static_permittivity_tensor": [[11.9, 0, 0], [0, 10.1, 0], [0, 0, 15.6]], "electronic_permittivity_tensor": [[3.09, 0, 0], [0, 3.07, 0], [0, 0, 3.12]], "born_charges_e": [{"site": "Ca", "mean": 2.51, "tensor": [[2.63, 0, 0], [0, 2.33, 0.03], [0, 0.12, 2.58]]}, {"site": "Ga1", "mean": 2.7, "tensor": [[2.72, -0.29, 0.24], [0.1, 2.77, 0.18], [-0.07, 0.05, 2.62]]}, {"site": "Ga2", "mean": 2.62, "tensor": [[2.46, 0.08, 0.18], [-0.2, 2.58, -0.08], [-0.15, 0.12, 2.82]]}, {"site": "O1", "mean": -1.97, "tensor": [[-2.56, 0, 0], [0, -1.56, 0.37], [0, 0.45, -1.79]]}, {"site": "O2", "mean": -1.85, "tensor": [[-1.94, 0.09, -0.18], [-0.08, -1.41, -0.3], [-0.21, -0.38, -2.2]]}, {"site": "O3", "mean": -1.78, "tensor": [[-1.74, 0.32, -0.15], [0.42, -2.26, -0.17], [-0.07, -0.12, -1.34]]}, {"site": "O4", "mean": -1.96, "tensor": [[-1.54, -0.4, 0.25], [-0.37, -2.05, -0.16], [0.37, -0.1, -2.29]]}], "infrared_active_frequencies_cm-1": [34, 62, 71, 96, 98, 122, 126, 143, 146, 151, 169, 173, 193, 200, 205, 212, 218, 221, 246, 247, 254, 257, 267, 270, 273, 286, 315, 321, 344, 369, 378, 497, 508, 516, 523, 532, 554, 585, 596, 599, 612, 615, 632, 661, 670, 705, 720, 734, 739, 755, 777, 788], "permittivity_that_each_adds": [1.02, 1.11, 2.78, 0.05, 0.05, 0.81, 0.03, 0.2, 0.0, 0.05, 0.0, 0.17, 0.0, 0.03, 0.28, 0.16, 0.0, 0.01, 0.06, 0.39, 0.45, 0.02, 0.0, 0.21, 0.02, 0.06, 0.02, 0.0, 0.0, 0.02, 0.06, 0.02, 0.04, 0.24, 0.19, 0.13, 0.0, 0.04, 0.3, 0.11, 0.08, 0.0, 0.0, 0.02, 0.01, 0.14, 0.02, 0.03, 0.02, 0.0, 0.0, 0.01], "other_optical_frequencies_cm-1": [52, 103, 127, 149, 164, 198, 219, 227, 294, 315, 520, 524, 608, 619, 714, 750, 785], "highest_polar_longitudinal_frequency_cm-1": 803}, "ground_state": {"method": "r²SCAN", "program": "dft", "energy_above_hull_meV_per_atom": 109, "magnetic_order": "none"}, "notes_on_the_results": {"notes": ["Of the 9.47 that the ions add to the mean permittivity, 2.78 comes from the vibration at 71 cm⁻¹ (kinetic energy 86% Ca), 1.11 from that at 62 cm⁻¹ (80% Ca and 15% Ga) and 1.02 from that at 34 cm⁻¹ (65% Ga, 24% O and 10% Ca). The polar vibrations' mean frequency, weighted by what each adds and taken over inverse squares, is 72 cm⁻¹.", "The lowest optical vibration's kinetic energy is 65% Ga, 24% O and 10% Ca, and the highest one's 85% O and 15% Ga.", "The remaining notes are on the crystal's structure and ground state.", "The crystal lies 109 meV per atom above another structure of this formula, a measured one (COD 2002230) in space group C2/c."]}, "run_times": {"this_property": ["r²SCAN DFPT Γ-point phonons, permittivity and Born charges with their ground state (24 atoms, 32 k-points, further k-points of its own for the field's response): 2.2 min on 16 vCPUs (Intel Xeon)."]}}